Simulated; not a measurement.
{"formula": "C7H5N3O2", "space_group": "P-1", "property": "band gap", "method": {"name": "HSE06, without phonons or spin–orbit coupling, but for the values that name the coupling", "program": "dft", "known_error": ""}, "notes": ["Coordinates of k are in the reciprocal axes of the conventional cell."], "structure": {"cell": {"a": 3.624, "b": 6.349, "c": 15.094, "alpha": 80.64, "beta": 83.38, "gamma": 83.84}, "sites": [["C", "2i", 0.1135, 0.4406, 0.2839], ["C", "2i", 0.1814, 0.5336, 0.1946], ["C", "2i", 0.18, 0.547, 0.353], ["C", "2i", 0.3169, 0.7356, 0.1744], ["C", "2i", 0.3163, 0.7484, 0.3322], ["C", "2i", 0.3856, 0.8441, 0.2428], ["C", "2i", 0.3944, 0.8624, 0.4048], ["H", "2i", 0.005, 0.2849, 0.2996], ["H", "2i", 0.1283, 0.4503, 0.1409], ["H", "2i", 0.1283, 0.4743, 0.4227], ["H", "2i", 0.3565, 0.8547, 0.5334], ["H", "2i", 0.4938, 0.9998, 0.2268], ["O", "2i", 0.284, 0.7718, 0.4868], ["O", "2i", 0.4474, 0.9706, 0.6109], ["N", "2i", 0.2169, 0.7065, 0.9607], ["N", "2i", 0.2956, 0.7605, 0.0234], ["N", "2i", 0.397, 0.8388, 0.0847]], "relaxed_in": "r²SCAN+rVV10", "starting_structure": "a measured one from the Crystallography Open Database"}, "values": {"band_gap_eV": 3.45, "gap_type": "direct", "valence_top_at": "zone-boundary point k = (0, 0.5, 0.5)", "conduction_bottom_at": "zone-boundary point k = (0, 0.5, 0.5)", "least_direct_gap_eV": 3.45, "band_gap_with_spin_orbit_eV": 3.45}, "ground_state": {"method": "r²SCAN+rVV10", "program": "dft", "energy_above_hull_meV_per_atom": 315, "band_gap_eV": 2.75, "magnetic_order": "none"}, "notes_on_the_results": {"notes": ["Spin–orbit coupling doesn't change the gap in r²SCAN on this structure, and so is taken not to change HSE06's.", "The remaining notes are on the crystal's structure and ground state.", "Its volume ends 7% smaller than in the measured structure from which it began. The calculation leaves out thermal and zero-point expansion."]}, "run_times": {"this_property": ["HSE06 single point with band energies (34 atoms, 30 k-points, bands at 7 k-points): 20 s on 16 vCPUs (AMD EPYC).", "r²SCAN single point, 2 runs (34 atoms): 5 s (30 k-points) and 16 s (120 k-points) on 16 vCPUs (AMD EPYC).", "r²SCAN single point with band energies, 2 runs (34 atoms, 30 k-points): 7 s (bands at 24 k-points) and 16 s (bands at 122 k-points) on 16 vCPUs (AMD EPYC).", "r²SCAN+SOC single point with band energies (34 atoms, 30 k-points, with a search for the band edges over many further k-points): 17 s on 16 vCPUs (AMD EPYC).", "Together these used 22 vCPU-minutes.", "Of these, the runs added for a study of the band edges with spin–orbit coupling (methods run: r²SCAN, r²SCAN+SOC) used 16 vCPU-minutes.", "A calculation may also rest on runs that weren't added for it."]}}